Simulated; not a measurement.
{"formula": "Ac4Ti4O11", "space_group": "Pm", "property": "relaxed structure and formation energy", "method": {"name": "r²SCAN+U (U = 1.4 eV on Ti)", "program": "dft", "known_error": "On oxides and halides with a U in our tests, it missed measured formation enthalpies by 0.03 eV per atom and volumes by 1% on average."}, "notes": ["DFT took every step of the relaxation. No distortion of lower symmetry was looked for, except any that an order of spins or orbitals brings, so the crystal may be unstable against one.", "The values with spin–orbit coupling rest on a further run, with no atom moved and the spins started along c. All the others leave it out.", "The hull is built from a list of measured and predicted phases of these elements, in the same method. Most of those were relaxed by a learned potential and then loosely by DFT, which in a few left the potential's cell as it was.", "The energies of the metals with a U, and of O₂, F₂ and Cl₂, each have a shift that is fitted to measured formation enthalpies.", "A label such as Ac1 counts that element's sites, in the structure's order.", "The formation energy is relative to fcc Ac, Ti's fitted energy and O₂'s fitted energy.", "Our list of phases has no other structure of this formula, so none was compared.", "Actinium has no stable isotope, so this crystal is radioactive.", "In our tests on six oxides and oxyhalides of Ti or V with one d electron, the gap in r²SCAN with a U was 0.1 to 0.7 eV too narrow in three, but about 0.8 too wide in the three whose measured gaps are only 0.1 to 0.2 eV.", "r²SCAN+U can choose the wrong magnetic order, or give one to a crystal that really has none.", "A U can give moments to a compound with one d electron that really has none, as it does the metal SrVO₃, and VO₂, whose ions really pair."], "caution": "Some of these results are doubtful; see the notes after them.", "values": {"formation_energy_eV_per_atom": -3.413, "energy_above_hull_meV_per_atom": 39, "band_gap_eV": 0.1, "gap_is_direct": false, "least_direct_gap_eV": 0.71, "density_g_per_cm3": 8.08, "volume_Å3_per_atom": 13.81, "magnetic_order": "antiferromagnetic", "kind_of_order_is_decided_in_this_method": true, "net_moment_μB_per_formula_unit": 0.0, "formation_energy_with_spin_orbit_eV_per_atom": -3.408, "band_gap_with_spin_orbit_eV": 0.09, "dimensions_of_bonding": 3, "is_polar": true, "nearest_neighbours_Å": {"Ti–O": 1.97, "Ac–O": 2.52}, "neighbours": {"Ac1": "12 O at 2.52 to 3.21 Å [distorted AcO₁₂ cuboctahedron]", "Ac2": "10 O at 2.56 to 3.16 Å [2 more O at 3.30 Å]", "Ac3 and Ac4": "10 O at 2.55 to 3.26 Å and 8 Ti at 3.36 to 3.61 Å", "Ti1": "5 O (2 at 1.97, 1 at 2.09 and 2 at 2.10 Å) and 8 Ac at 3.37 to 3.62 Å", "Ti2": "6 O at 1.99 to 2.08 Å [TiO₆ octahedron]", "O1 and O3": "2 Ti at 2.05 to 2.10 Å (162° apart) and 4 Ac at 2.52 to 3.19 Å", "O2": "2 Ti at 2.06 Å (162° apart) and 4 Ac (2 at 2.56 to 2.68 and 2 at 3.03 to 3.16 Å)", "O4, O5 and O6": "2 Ti at 1.97 to 2.10 Å (161 to 165° apart) and 4 Ac (3 at 2.59 to 2.82 and 1 at 3.21 to 3.26 Å)", "O7": "2 Ti at 1.97 and 2.08 Å (161° apart) and 3 Ac (1 at 2.58, 1 at 2.79 and 1 at 2.85 Å)"}, "shortest_distances_of_other_pairs_Å": {"Ac–Ac": 3.92, "Ti–Ti": 3.97}, "lowest_mixture_of_other_formulas": [{"formula": "AcTiO3", "space_group": "Pnma", "share_of_atoms": 0.877, "formation_energy_eV_per_atom": -3.566, "structure_is_from": "OQMD"}, {"formula": "Ac2O3", "space_group": "P-3m1", "share_of_atoms": 0.088, "formation_energy_eV_per_atom": -3.688, "structure_is_from": "the Materials Project"}, {"formula": "Ti", "share_of_atoms": 0.035}], "energy_above_that_mixture_meV_per_atom": 39}, "structure": {"cell": {"a": 5.673, "b": 8.106, "c": 5.705, "beta": 90.64}, "sites": [["Ac", "1a", 0, 0, 0], ["Ac", "1a", 0.5005, 0, 0.5025], ["Ac", "1b", 0.0529, 0.5, 0.0056], ["Ac", "1b", 0.5446, 0.5, 0.4951], ["Ti", "2c", 0.0252, 0.2553, 0.4996], ["Ti", "2c", 0.5265, 0.2508, 0.9994], ["O", "1a", 0.0255, 0, 0.4419], ["O", "1a", 0.5318, 0, 0.0559], ["O", "1b", 0.5241, 0.5, 0.942], ["O", "2c", 0.2392, 0.2262, 0.7715], ["O", "2c", 0.3114, 0.2711, 0.2717], ["O", "2c", 0.7407, 0.2238, 0.7257], ["O", "2c", 0.8111, 0.2823, 0.2276]], "relaxed_in": "r²SCAN+U (U = 1.4 eV on Ti)", "before_relaxation": {"source": "a calculated one from the Open Quantum Materials Database", "space_group": "Pm", "cell": {"a": 5.647, "b": 7.941, "c": 5.652, "beta": 90.04}, "sites": [["Ac", "1a", 0, 0, 0], ["Ac", "1a", 0.4987, 0, 0.5019], ["Ac", "1b", 0.0158, 0.5, 0.0019], ["Ac", "1b", 0.5134, 0.5, 0.5028], ["Ti", "2c", 0.0078, 0.2541, 0.4982], ["Ti", "2c", 0.508, 0.2486, 0.9999], ["O", "1a", 0.0061, 0, 0.4738], ["O", "1a", 0.5125, 0, 0.023], ["O", "1b", 0.501, 0.5, 0.9686], ["O", "2c", 0.2402, 0.237, 0.766], ["O", "2c", 0.2756, 0.2619, 0.2668], ["O", "2c", 0.7412, 0.2402, 0.7316], ["O", "2c", 0.7757, 0.265, 0.2314]]}}, "notes_on_the_results": {"notes": ["Through its 10 to 12 O, each Ac shares faces with 5 to 6 Ac and 4 to 8 Ti, edges with 0 to 1 Ac and 0 to 4 Ti, and corners with 8 to 12 Ac. Through its 5 O, Ti1 shares faces with 3 Ac, edges with 5 Ac, and corners with 5 Ti (Ti–O–Ti 161 to 165°). Through its 6 O, Ti2 shares faces with 7 Ac, an edge with 1 Ac, and corners with 6 Ti (Ti–O–Ti 161 to 165°).", "The lowest calculated mixture of competing phases rests on the fitted energy of Ti, with which that metal's compounds are usually off by 0.1 eV for each of its atoms, and seldom by over 0.3. Alloys and other metal-rich compounds of Ti are left out in r²SCAN+U, and one of them might lower the mixture.", "Occupations of the d shells' natural orbitals, out of 1 for each spin, with U = 1.4 eV on Ti: Ti1, majority 0.91, 0.31, 0.21, 0.15, 0.12 and minority 0.24, 0.20, 0.10, 0.09, 0.06; Ti2, majority 0.91, 0.24, 0.21, 0.15, 0.11 and minority 0.22, 0.20, 0.11, 0.10, 0.09.", "The electrons with a U may settle in several states, and this is the lowest that a search found in this cell.", "The band gap is indirect, from the zone-boundary point k = (0.5, 0.5, −0.5) to Γ. The least direct gap lies at the zone-boundary point k = (0.5, 0.5, −0.5). Here k is in the reciprocal axes of the conventional cell."]}, "run_times": {"relaxation_and_ground_state": ["The learned potential PET-MAD, first guess at the structure, which DFT may not use (19 atoms): 19 s on 4 vCPUs (AMD EPYC).", "r²SCAN+U single point, 9 runs (19 atoms): from 22 s (72 k-points, light settings) to 6.6 min (36 k-points, spin-polarised) on 4 vCPUs (AMD EPYC), summing to 19 min.", "r²SCAN+U single point, 86 runs: from 20 s (19 atoms, 72 k-points, spin-polarised, light settings) to 9.2 min (19 atoms, 350 k-points, spin-polarised) on 16 vCPUs, summing to 2.2 h.", "r²SCAN+U search for the lowest filling of the orbitals, 5 runs (19 atoms, 12 k-points, spin-polarised, light settings): 23 s to 8.1 min each on 4 vCPUs (AMD EPYC), summing to 18 min.", "r²SCAN+U relaxation, stopped by an error (19 atoms, 72 k-points, spin-polarised, 30 steps): 18 min on 16 vCPUs (AMD EPYC).", "r²SCAN+U relaxation, 8 runs (19 atoms, spin-polarised): from 3.2 min (72 k-points, 2 steps) to 47 min (150 k-points, 15 steps) on 16 vCPUs, summing to 2.5 h.", "r²SCAN+U relaxation (38 atoms, 180 k-points, spin-polarised, 8 steps): 38 min on 32 vCPUs (AMD EPYC).", "r²SCAN+U single point with band energies, 3 runs (19 atoms, spin-polarised): from 3.2 min (96 k-points, bands at 15 k-points) to 10 min (350 k-points, bands at 388 k-points) on 16 vCPUs (Intel Xeon), summing to 24 min.", "r²SCAN+U+SOC single point with band energies (19 atoms, 96 k-points, bands at 15 k-points): 27 min on 16 vCPUs (Intel Xeon).", "Together these used 115 vCPU-hours."]}}